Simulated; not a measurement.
{"formula": "Rh5Zn2Sn", "space_group": "I4/mmm", "property": "plasma frequency and Fermi velocity", "method": {"name": "r²SCAN", "program": "The DFT code and BoltzTraP2 26.3.1", "known_error": "In our tests on 28 metals, its plasma frequencies missed the measured ones by 13% in the median and were mostly too high, most of all in the magnets Fe and FeSn, at 1.7 and 2.6 times the measured."}, "notes": ["BoltzTraP2 interpolated the bands from 525 irreducible k-points. The sums over the Fermi surface are at 300 K, without spin–orbit coupling. The plasma frequency is Drude's, unscreened. All electrons are taken to have one mean free path λ, which isn't calculated. Correlations that make electrons heavier are left out."], "values": {"plasma_frequency_eV": 3.65, "rms_fermi_velocity_1e5_m_per_s": 3.83, "resistivity_times_mean_free_path_1e-16_ohm_m2": 15.2, "lowest_plasma_frequency_eV": 3.3, "highest_plasma_frequency_eV": 3.81, "resistivity_times_mean_free_path_along_best_axis_1e-16_ohm_m2": 14.8, "resistivity_times_mean_free_path_along_worst_axis_1e-16_ohm_m2": 16.1}, "structure": {"cell": {"a": 4.039, "c": 13.939}, "sites": [["Rh", "2a", 0, 0, 0], ["Rh", "8g", 0, 0.5, 0.132], ["Zn", "4e", 0, 0, 0.2494], ["Sn", "2b", 0, 0, 0.5]], "relaxed_in": "r²SCAN", "starting_structure": "a calculated one from the Alexandria database"}, "ground_state": {"method": "r²SCAN", "program": "dft", "energy_above_hull_meV_per_atom": 65, "magnetic_order": "none"}, "notes_on_the_results": {"notes": ["The plasma frequency is 3.81 eV in the ab plane and 3.30 along c, with a root mean square of 3.65. On their own k-mesh, these sums have 0.49 states per eV and atom at the Fermi level.", "The resistivity times λ is 14.8 × 10⁻¹⁶ Ω m² in the ab plane and 16.1 along c, with a harmonic mean of 15.2."]}, "run_times": {"this_property": ["r²SCAN single point with band energies, 2 runs (8 atoms, 400 k-points): 16 s (bands at 87 k-points) and 27 s (bands at 161 k-points) on 4 vCPUs (Intel Xeon).", "r²SCAN single point with band energies, 3 runs (8 atoms, 400 k-points): from 8 s to 18 s (both of those: bands at 320 k-points) on 16 vCPUs, summing to 43 s.", "BoltzTraP2, band interpolation and Boltzmann transport, 3 runs (8 atoms, 11 bands): from 3 s (87 irreducible k-points) to 5 s (525 irreducible k-points) on 4 vCPUs (Intel Xeon), summing to 12 s.", "Together these used 15 vCPU-minutes."]}}